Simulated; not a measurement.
{"formula": "Ag3PO4", "space_group": "P-43n", "property": "an insulator's gap by self-consistent GW, with excitons in the screening", "method": {"name": "QSGW with the vertex, starting from the crystal as relaxed in r²SCAN", "program": "VASP 6.6.1; our DFT code", "as_run": ["QSGW with the vertex, by VASP on top of our DFT code's G₀W₀, on the structure that r²SCAN relaxed in our DFT code, without spin–orbit coupling or phonons. Starting from HSE06, the levels and orbitals are iterated in both G and the screening, first plainly and then with the attraction between electrons and holes in the screening."], "by_quantity": ["band gap, least direct gap: QSGW with the vertex"], "in_general": "Quasiparticle self-consistent GW, with a vertex that adds the attraction between electrons and holes to its screening, and so removes most of plain QSGW's excess. A like method missed measured gaps by 0.3 eV on average over 101 crystals (Großmann and colleagues, 2025). Spin–orbit coupling and phonons, which both narrow gaps, are left out. Our DFT code calculates the first step and VASP the further cycles. Our own scripts extrapolate the first step in plane waves and k-points, add the cycles' change, corrected for their coarse mesh, and interpolate onto denser bands.", "caveats": ["The vertex's step is from 8 k-points, with 62 filled bands and 20 empty ones. The numerical error is about ±0.30 eV, its largest part from the vertex's bands and cycles."]}, "notes": ["QSGW with the vertex, by VASP on top of our DFT code's G₀W₀, on the structure that r²SCAN relaxed in our DFT code, without spin–orbit coupling or phonons. Starting from HSE06, the levels and orbitals are iterated in both G and the screening, first plainly and then with the attraction between electrons and holes in the screening.", "The attraction between electrons and holes makes the electrons screen more strongly, and that is what narrows the gap."], "structure": {"cell": {"a": 6.019}, "sites": [["Ag", "6c", 0.25, 0.5, 0], ["P", "2a", 0, 0, 0], ["O", "8e", 0.1488, 0.1488, 0.1488]], "relaxed_in": "r²SCAN", "starting_structure": "a measured one from the Crystallography Open Database"}, "values": {"band_gap_by_QSGW_with_the_vertex_in_eV": 3.24, "least_direct_gap_by_QSGW_with_the_vertex_in_eV": 3.37}, "notes_on_the_results": {"notes": ["Band gap by QSGW with the vertex: 3.24 eV, indirect, from M to Γ. The least direct gap is 3.37 eV, at Γ.", "Between the two edge states HSE06 gives a gap of 1.77 eV, one step of GW from it gives 2.71, QSGW gives 3.62 and QSGW with the vertex gives 3.24."], "on_the_method": {"uncertainty_of_the_calculation": {"band gap": "0.3 eV"}}}, "run_times": {"this_calculation": ["Our DFT code, G₀W₀@HSE06 quasiparticle energies with their ground state (16 atoms, 32 k-points, 581 bands, 100 eV screening cutoff): 1.9 min on 4 vCPUs (Intel Xeon).", "Our DFT code, G₀W₀@HSE06 quasiparticle energies with their ground state (16 atoms, 4×4×4 k-mesh, 581 bands, 100 eV screening cutoff): 2.6 min on 16 vCPUs (Intel Xeon).", "Our DFT code, G₀W₀@r²SCAN quasiparticle energies with their ground state, 3 runs (16 atoms, 4 k-points): from 12 s (581 bands, 100 eV screening cutoff) to 35 s (1,136 bands, 165 eV screening cutoff) on 4 vCPUs (Intel Xeon), summing to 71 s.", "Our DFT code, G₀W₀@r²SCAN quasiparticle energies with their ground state (16 atoms, 4 k-points, 2,162 bands, 260 eV screening cutoff): 37 s on 16 vCPUs (Intel Xeon).", "Our DFT code, r²SCAN single point with band energies (16 atoms, 5×5×5 k-mesh, bands at 6 k-points): 10 s on 4 vCPUs (Intel Xeon)."]}}